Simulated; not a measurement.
{"formula": "BeS", "space_group": "F-43m", "property": "point defect", "of": {"defect": "V on Be's site"}, "method": {"name": "r²SCAN supercell at one k-point, searched from several starting structures in PBEsol, corrected for its size, and set against HSE06's band edges", "program": "VASP 6.6.1, with our DFT code for the band edges and the permittivity, and pydefect 0.10.1 for the correction", "known_error": "Twenty-nine levels of Ti to Cu, nearly all in tetrahedral semiconductors, were 0.2 eV from measured ones on average, but both in gaps of over 3.5 eV were 0.8 too high; formation energies were 0.5 eV off for Schottky and Frenkel pairs, nearly all in halides, and a like calculation of neutral oxygen vacancies was 0.8 eV off."}, "notes": ["Where V has a partly filled d or f shell, its levels are less sure, since r²SCAN misplaces such a shell.", "The remaining notes are on the crystal's structure and ground state.", "The gap in r²SCAN is typically 20 to 30% too narrow, by our tests."], "structure": {"cell": {"a": 4.869}, "sites": [["Be", "4a", 0, 0, 0], ["S", "4c", 0.25, 0.25, 0.25]], "relaxed_in": "r²SCAN", "starting_structure": "a measured one from the Crystallography Open Database"}, "values": {"host_band_gap_eV": 4.09, "stable_charges": [1, 0, -1], "transition_levels": [{"charges": "+1/0", "above_valence_band_eV": 2.31, "below_conduction_band_eV": 1.77}, {"charges": "0/-1", "above_valence_band_eV": 4.01, "below_conduction_band_eV": 0.08}], "formation_energy_with_fermi_level_at_valence_band_top_eV": {"+3": 0.6, "+2": -0.13, "+1": -0.17, "0": 2.15, "-1": 6.17, "-2": 11.11}, "formation_energy_with_fermi_level_in_mid_gap_eV": 1.88, "growth_for_these_energies": {"favours_the_defect": "most", "chemical_potentials_from_elements_at_0_K_eV": {"V": -1.43, "Be": -1.23}, "in_equilibrium_with": ["solid VS from the Materials Project"]}, "unpaired_electrons": {"+1": 2, "0": 3, "-1": 4}, "capture_of_a_carrier": {"charge_before": 0, "captures": "hole", "zero_phonon_line_eV": 2.32, "relaxation_energy_eV": 0.41, "mean_phonon_energy_meV": 55, "huang_rhys_factor": 7.5, "classical_barrier_to_nonradiative_capture_eV": 2.19, "emission_peak_if_radiative_eV": 1.9, "emission_width_at_300_K_eV": 0.4}}, "ground_state": {"method": "r²SCAN", "program": "our DFT code", "energy_above_hull_meV_per_atom": 0, "magnetic_order": "none"}, "notes_on_the_results": {"notes": ["Charges from +3 to −3 were calculated, in a supercell of 54 atoms whose images lie 10.3 Å apart. There, at one mean-value k-point, away from Γ, VASP relaxed 36 defect structures with PBEsol, and then, with r²SCAN, the best at each charge that the defect held. A relaxation stops, often at its first step in the second functional, once it is predicted to gain under 4 meV more in the first or 8 meV in the second, and that gain is counted. One that runs out of steps may have up to 50 meV left. The size correction (after Kumagai and Oba) uses a static permittivity of 7.1.", "Aligned by the mean electrostatic potential, HSE06's valence-band top lies 0.45 eV below r²SCAN's, and its conduction-band bottom 0.04 eV above r²SCAN's, whose gap is 3.60 eV with the supercell's settings. Unless it is said below, a deep level stays put while those edges move, so its depth changes by that edge's shift.", "At a charge of +1, with two unpaired electrons and 89% of the atoms' spin on one V, it has 4 S at 2.27 to 2.30 Å, where Be had 4 S at 2.11 Å. At a charge of 0, with three unpaired electrons and 92% of the atoms' spin on one V, it has 4 S at 2.31 Å, where Be had 4 S at 2.11 Å. At a charge of −1, with four unpaired electrons and 90% of the atoms' spin on one V, it has 4 S at 2.34 Å, where Be had 4 S at 2.11 Å.", "At a charge of 0 the defect can capture a hole from the valence-band top, which frees 2.32 eV. The atoms then move, by 2.0 amu^½ Å in mass-weighted distance, and give 0.41 eV to phonons, so the emission peaks at 1.90 eV. Of that relaxation, 0.12 eV is the correction for the cell's size, mostly for the ions' polarisation beyond it. The motion and its forces are only those within the cell. By the forces that set off that motion, the phonons' mean energy is 55 meV, and so the Huang–Rhys factor is 7.5. That makes the band 0.35 eV wide at half its height in the cold, and 0.40 eV at 300 K. The two states' parabolas cross 2.2 eV up, which is the classical barrier to capture without light. Any error in HSE06's gap passes into these energies. Stiff modes rule the phonons' mean energy, so the Huang–Rhys factor is a lower bound. This isn't the light of a transition within V's own d or f shells, which wasn't calculated. In our tests in GaN, this method's emission peaks were 0.15 to 0.9 eV too low.", "With the Fermi level less than 0.17 eV above the valence-band top its energy is below zero, so it would form until it had pushed the Fermi level back.", "The size correction reaches 2.7 eV, so the energy at a charge of +3 is less sure. The level (0/−1) lies so near the conduction-band bottom that the charge −1 may not be stable. Only the nearest neighbours are listed, so longer bonds may be left out. HSE06 often makes so wide a gap too narrow, by a few tenths of an eV or, in the widest, by over 2 eV, so levels may lie further from one edge or both than is given, and one just inside the true gap may be missed. The edges' error also passes into the formation energies of charged states, and of those with a shallow or localised carrier."]}, "run_times": {"this_property": ["Our DFT code, r²SCAN single point (2 atoms, 7×7×7 k-mesh): 1 s on 4 vCPUs (Intel Xeon).", "Our DFT code, HSE06 single point with band energies (2 atoms, 6×6×6 k-mesh, bands at 2 k-points): 3 s on 16 vCPUs (AMD EPYC).", "Our DFT code, r²SCAN single point with band energies (2 atoms, 9×9×9 k-mesh, bands at 4 k-points): 2 s on 4 vCPUs (AMD EPYC).", "Our DFT code, r²SCAN DFPT Γ-point phonons, permittivity and Born charges with their ground state (2 atoms, 7×7×7 k-mesh, 8×8×8 k-mesh for the field's response in a reduced basis): 19 s on 4 vCPUs (AMD EPYC).", "pydefect, finite-size charge corrections, 40 runs: 2 to 4 s each on 4 vCPUs (AMD EPYC), summing to 98 s.", "Its runs, timed or not, include those on the perfect crystal, and any on an element, but not those behind its hull of competing phases."]}}